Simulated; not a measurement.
{"formula": "Sr3Ca", "space_group": "Pm-3m", "property": "magnetic ground state among collinear orders", "method": {"name": "r²SCAN", "program": "dft", "known_error": "On metals with no moment on V to Ni or in an f shell in our tests, it told rightly whether a magnet has a net moment or is an antiferromagnet in 4 of 7, gave moments to 7 of 18 that have no magnetic order, and made weak magnets' moments several times too large. Its competing phases and elements may have used any of our builds. Put on one zero, their energies agreed within 0.13 meV per atom in nine of ten, but about one magnetic run in fifty ended in another state."}, "notes": ["The moments are spins alone, and a site's is that within a sphere whose radius is about 0.4 of its atom's shortest bond."], "caution": "Some of these results are doubtful; see the notes after them.", "values": {"magnetic_order": "ferromagnetic", "kind_of_order_is_decided_in_this_method": false, "net_moment_μB_per_formula_unit": 0.76, "magnetisation_T": 0.042, "site_moments_μB": {"Sr": 0.07, "Ca": 0.08}, "spin_polarisation_at_fermi_level_percent": -13, "list_of_orders": [{"order": "parallel spins", "energy_meV_per_magnetic_atom": 0}, {"order": "no moments", "energy_meV_per_magnetic_atom": 7.9}]}, "structure": {"cell": {"a": 5.971}, "sites": [["Sr", "3c", 0, 0.5, 0.5], ["Ca", "1a", 0, 0, 0]], "relaxed_in": "r²SCAN", "starting_structure": "a calculated one from the Alexandria database"}, "ground_state": {"method": "r²SCAN", "program": "dft", "energy_above_hull_meV_per_atom": 21}, "notes_on_the_results": {"notes": ["By their coarse meshes of k-points, the list's energies can be several meV off.", "The polarisation is averaged over about 0.1 eV, and is negative since it favours the minority spin.", "The magnetic order is undecided, since no order with opposed spins was tried. The values are for parallel spins. DFT often gives a metal weak moments that the real one lacks, so this one's may not be real.", "This is the lowest state found from two collinear starts. The list's distances and energies, per Sr or Ca atom, are from rougher runs with fewer k-points, on the structure relaxed from parallel spins. With the two compared states relaxed and with the full k-points, the best other state lies 4.1 meV per Sr or Ca atom higher."]}}